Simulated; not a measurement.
{"title": "HF breaking the last Zr–N back bond of (*N)ZrF₃, on β-Si₃N₄(0001) with 6.0 NH₂ and 6.0 NH per nm² (after 2 HF)", "sort": "cleavage of the last back bond", "process": "chemical etching, by neutral molecules or atoms in a vacuum, with no ions, light or solvent", "equation": "(*N)ZrF₃ + HF(g) → *NH + ZrF₄(g)", "notation": "A star marks an atom that is bound to the rest of the solid, a dot a dangling bond, and (g) one molecule or atom in the gas.", "surface": "β-Si₃N₄(0001) with 6.0 NH₂ and 6.0 NH per nm². Zr took the place of the reacting Si atom. On the reacting Zr atom, F took the place of NH₂. The surface had already been through (*N)₂(*NH)ZrF + HF(g) → (*N)₂ZrF₂···*NH₂. Then came (*N)₂ZrF₂ + HF(g) → (*N)ZrF₃ + *NH. Each earlier step gave the lowest such product that a search found, whatever its barrier. The reacting atom also has a dative bond to *NH₂, which the step's equation leaves out. The reacting atom also has a dative bond to *NH₂, which the step's equation leaves out.", "molecules": ["HF, hydrogen fluoride"], "series": [{"series": "A molecule breaks one of a surface atom's bonds (the proton's relay: none; the surface: β-Si₃N₄(0001) with 6.0 NH₂ and 6.0 NH per nm²; the site: 1; the bond: to *N (a back bond); the atom's end groups: F₃; the atom's bonds to the solid: 1; the earlier steps: 2 × HF; the reacting element: Zr)", "what_changes": "the etchant", "here": "HF"}, {"series": "A molecule breaks one of a surface atom's bonds (the etchant: HF; the surface: β-Si₃N₄(0001) with 6.0 NH₂ and 6.0 NH per nm²; the site: 1; the bond: to *N (a back bond); the atom's end groups: F₃; the atom's bonds to the solid: 1; the earlier steps: 2 × HF; the reacting element: Zr)", "what_changes": "the proton's relay", "here": "none"}, {"series": "A molecule breaks one of a surface atom's bonds (the etchant: HF; the proton's relay: none; the surface: β-Si₃N₄(0001) with 6.0 NH₂ and 6.0 NH per nm²; the site: 1; the bond: to *N (a back bond); the atom's end groups: F₃; the atom's bonds to the solid: 1; the earlier steps: 2 × HF)", "what_changes": "the reacting element", "here": "Zr"}, {"series": "A molecule breaks one of a surface atom's bonds (the etchant: HF; the proton's relay: none; the surface: β-Si₃N₄(0001) with 6.0 NH₂ and 6.0 NH per nm²; the site: 1; the atom's end groups at first: F; the reacting element: Zr; the kind of bond: one to the solid; the earlier steps' gas: HF)", "what_changes": "the number of earlier steps on that atom", "here": "2, (*N)ZrF₃, bond to *N (a back bond)"}], "method": {"slab": "The slab was cut from the bulk crystal, with five atomic planes. Its lowest layers are held at the bulk's places, and their cut bonds are capped with H. Its top was annealed with the learned potential PET-MAD-S 1.6, and r²SCAN+rVV10 then chose among several forms. For this record DFT relaxed all but the 60 held atoms of the slab's 161 (ZrSi₄₄N₆₈H₄₅F₃), in a periodic cell of 13.16 by 13.16 Å at 120° (1.50 nm²) that is 25 Å high. The cell's sides and the held atoms' places were set beforehand, with our DFT code, another plane-wave PAW code.", "dft": "Plane-wave PAW DFT in VASP 6.6.1, with a cutoff of 500 eV, the Γ point alone, Gaussian smearing of 0.01 eV and a dipole correction. Each gas is one molecule in a box, at the same cutoff. The PAW datasets are VASP's F_GW_new, H_GW, N_GW_new, Si and Zr_sv_GW, whose projectors are applied in real space on slabs. Structures were converged on r²SCAN+rVV10's own forces, to 0.03 eV/Å unless a doubt says otherwise, by our optimiser, in which a learned potential only chooses the next point. Each energy is then a single point from a fresh start, with its total moment held at a whole number. Where a closed shell on a slab had orbitals that polarise easily, or a narrow gap, a start with opposed moments was tried too, and a triplet if that won, if the gap was narrow or, in r²SCAN+rVV10, if one atom had filled and empty levels close together. A molecule with a small gap was tried at other total moments. Other methods began from r²SCAN+rVV10's moments, and on a slab kept an open shell's total. The lowest state is given, and that search can miss a lower one. The values in HSE06-D3(BJ), rev-vdW-DF2 and RPBE are such single points on r²SCAN+rVV10's structures, and not those methods' own minima or saddles. RPBE has no dispersion term, so can put a state that dispersion binds, as it does a large adsorbed molecule, far too high. Short launches in RPBE start each run, seed its spins, and print the charges of r²SCAN+rVV10's orbitals, which they then hold still. Their energies and forces, of which VASP can warn, aren't used. HSE06's exact exchange is on VASP's coarser grid (PRECFOCK = Fast), which by an estimate puts about 1% of such cases off by 0.02 to 0.05 eV, or over 10% of a small value.", "search": "Paths were searched with the potential PET-MAD (PET-MAD-S 1.6, learned from r²SCAN without spin), with D3(BJ) added. From 1 choice of reacting atoms it relaxed 179 poses with the bonds half made, tried to climb from 26 of them to saddles, and drove the bonds from 16 other starts, and found 3 paths, repeats included. 2 of the lowest paths were then tried in DFT. The record gives one that runs downhill from the gas if there is one, and otherwise the lowest, preferring those without side reactions. Each saddle has a negative curvature in DFT, and was followed down on both sides. A lower path, or another reaction altogether, may exist. Any barrier between the gas and the path's start wasn't searched for in DFT. Beside those counts, a second search from 38 new starts, with another learned potential, offered DFT no further path. The lowest product was also sought by a second search, from new starts. Adsorbed forms were then sought again, by 228 relaxations on PET-MAD, this time also keeping those in which a proton passes to a base. Some began on the nearby NH₂ groups, which was only tried for hydrogen halides. DFT relaxed 2 of the new forms, which gave the adsorbed complex.", "clusters": "A value “on a cluster” is the slab's in HSE06-D3(BJ), plus the named method's less HSE06-D3(BJ)'s on H19F4N7Si4Zr, which is cut from each structure around the reacting atoms, with H on its 11 cut bonds. A gas is its own cluster. Those runs are PySCF's, all-electron and scalar-relativistic (X2C), with density fitting and no counterpoise correction. The functionals are in x2c-TZVPPall with added diffuse functions, and the VV10 and rVV10 terms are evaluated on densities that were converged without them. Whatever the cluster leaves out, such as most of a molecule's binding by dispersion, stays the hybrid's. As a test of the cut, the change from r²SCAN+rVV10 to HSE06-D3(BJ) in the barrier differs by 0.02 eV between cluster and slab, or 2% of that value. In six steps of deposition, ωB97M-V's values on a cluster lay a mean 0.07 eV (6%) from its values on the whole slab in our DFT code, mostly binding more, and 0.19 eV (25%) for one adsorption.", "zero_point_terms": "They are harmonic, from the vibrations of 16 atoms at and around the reacting bonds, with all the others held. DFT's are from central differences of 0.03 Å, which soften the turning of an X–H, so that a free H₂'s or HF's reads up to about 200i cm⁻¹. "}, "known_errors": ["Where 17 saddles from the same search were set against experiments, mostly for small molecules on silicon and metals, r²SCAN+rVV10's energy from the gas was off by 0.38 eV on average (70% of their mean size), and too low in 16. Against seven measured activation energies of eliminations from silanes, halodisilanes and germanes in the gas, r²SCAN+rVV10 with zero-point terms was off by 0.18 eV on average (8%), and missed our mark on the changes between like reactions (0.28 eV off, or about 100% of their mean size). On those molecules ωB97M-V (7%) and CCSD(T) (5%) met our marks. The highest step of one atom's removal didn't predict the measured activation energies of eight whole etches of Si and SiO₂, and missed our mark. Three of those, all by halogens or their atoms, had a stage for which no path to a stable product was found, and the other five were off by 0.8 eV on average (about 80%). These checks, and any counts of repeated searches, are from calculations in our DFT code, another code. The quickest 26 of 28 steps that were searched afresh in both codes had the same sort of outcome, though in one a search found only a part of the path. Their r²SCAN+rVV10 barriers and other energies differed by a mean 0.018 eV (under 2%), and by at most 0.05 eV but for two reaction energies (0.13 and 0.28 eV), whose searches probably found different products. The other 2 weren't compared.", "In a random 44 steps with a whole barrier, a harder search from another seed moved that by a mean 0.04 eV (3%), and lowered no highest saddle by over 0.05 eV, but in two it found only a barrier 0.3 or 0.5 eV (5 or 48%) higher. Of eight with a partial or stray path, it lowered one by 1.05 eV (75% of those barriers' mean). Of 11 with no barrier, it gave a saddle in one. ", "Energies are electronic ones, extrapolated to no smearing, with no zero-point, thermal or entropy terms and no spin–orbit coupling. They hold for this slab and coverage, and the slab's size wasn't varied for this case.", "A lower adsorbed form may still lie nearby. ", "A surface that earlier steps prepared may not be in its lowest form. "], "doubts": ["The crystal's own narrow channels run straight through the slab, to its held back."], "reacting_bonds": {"mechanism_searched": "The reacting Zr atom gains F, and the N atom from which it parts gains H.", "site_and_mechanism": "directly", "bonds_to_form": ["Zr85–F162", "N94–H163"], "bonds_to_break": ["F162–H163", "Zr85–N94"], "bonds_free_to_break_or_stay": ["Zr85–N99", "Zr85–N148"]}, "outcome": "One saddle was found on the path. The step's largest rise is from the path's end to the products apart.", "values": [{"quantity": "barrier", "definition": "The energy of the saddle less that of the adsorbed complex. The path itself starts 0.28 eV above the latter, and no barrier between those two was calculated.", "eV": {"r²SCAN+rVV10": 1.04, "HSE06-D3(BJ)": 1.22, "rev-vdW-DF2": 1.11, "RPBE": 1.12, "ωB97M-V on a cluster": 1.22}, "agreement": "The slab's 3 methods with dispersion span 0.18 eV, or 17% of r²SCAN+rVV10's value.", "zero_point_term_to_add_eV": {"r²SCAN+rVV10": -0.02}}, {"quantity": "saddle's energy from the gas", "definition": "The energy of the saddle less that of the reactants apart. It's negative where the saddle lies below the gas's level.", "eV": {"r²SCAN+rVV10": 0.16, "HSE06-D3(BJ)": 0.38, "rev-vdW-DF2": 0.27, "RPBE": 0.56, "ωB97M-V on a cluster": 0.38}, "agreement": "The slab's 3 methods with dispersion agree on the sign, and span 0.22 eV, or 138% of r²SCAN+rVV10's value. RPBE, without dispersion, has the same sign as r²SCAN+rVV10.", "zero_point_term_to_add_eV": {"r²SCAN+rVV10": 0.03}}, {"quantity": "reverse barrier", "definition": "The energy of the saddle less that of the path's end.", "eV": {"r²SCAN+rVV10": 1.83, "HSE06-D3(BJ)": 1.79, "rev-vdW-DF2": 1.72, "RPBE": 1.61, "ωB97M-V on a cluster": 1.91}, "agreement": "The slab's 3 methods with dispersion span 0.11 eV, or 6% of r²SCAN+rVV10's value.", "zero_point_term_to_add_eV": {"r²SCAN+rVV10": -0.12}}, {"quantity": "largest rise", "definition": "Each method's own largest rise from one state to a later one, between the reactants and the products, among the states that it calculated. In r²SCAN+rVV10 it's from the path's end to the products apart.", "eV": {"r²SCAN+rVV10": 2.01, "HSE06-D3(BJ)": 1.92, "rev-vdW-DF2": 1.62, "RPBE": 1.12, "ωB97M-V on a cluster": 2.05}, "agreement": "The slab's 3 methods with dispersion span 0.39 eV, or 19% of r²SCAN+rVV10's value.", "zero_point_term_to_add_eV": {"r²SCAN+rVV10": -0.1}}, {"quantity": "adsorption energy", "definition": "The energy of the adsorbed complex less that of the reactants apart. It's negative where the gas binds, before it reacts. Only places near the reacting sites were searched.", "eV": {"r²SCAN+rVV10": -0.88, "HSE06-D3(BJ)": -0.84, "rev-vdW-DF2": -0.85, "RPBE": -0.55, "ωB97M-V on a cluster": -0.84}, "agreement": "The slab's 3 methods with dispersion agree on the sign, and span 0.04 eV, or 5% of r²SCAN+rVV10's value. RPBE, without dispersion, has the same sign as r²SCAN+rVV10.", "zero_point_term_to_add_eV": {"r²SCAN+rVV10": 0.05}}, {"quantity": "reaction energy", "definition": "The energy of the products apart less that of the reactants apart. It's negative where the step releases energy. The surface after was relaxed from this path's end, and may not be in its lowest form.", "eV": {"r²SCAN+rVV10": 0.34, "HSE06-D3(BJ)": 0.51, "rev-vdW-DF2": 0.17, "RPBE": -0.7, "ωB97M-V on a cluster": 0.52}, "agreement": "The slab's 3 methods with dispersion agree on the sign, and span 0.34 eV, or 100% of r²SCAN+rVV10's value. RPBE, without dispersion, has the opposite sign to r²SCAN+rVV10.", "zero_point_term_to_add_eV": {"r²SCAN+rVV10": 0.05}}, {"quantity": "reaction energy before anything leaves", "definition": "The energy of the path's end less that of the reactants apart.", "eV": {"r²SCAN+rVV10": -1.67, "HSE06-D3(BJ)": -1.41, "rev-vdW-DF2": -1.45, "RPBE": -1.05, "ωB97M-V on a cluster": -1.53}, "agreement": "The slab's 3 methods with dispersion agree on the sign, and span 0.26 eV, or 16% of r²SCAN+rVV10's value. RPBE, without dispersion, has the same sign as r²SCAN+rVV10.", "zero_point_term_to_add_eV": {"r²SCAN+rVV10": 0.15}}, {"quantity": "desorption energy of what leaves", "definition": "The energy of the products apart less that of the path's end. It includes the surface's relaxation afterwards, and no barrier to it was searched for.", "eV": {"r²SCAN+rVV10": 2.01, "HSE06-D3(BJ)": 1.92, "rev-vdW-DF2": 1.62, "RPBE": 0.34, "ωB97M-V on a cluster": 2.05}, "agreement": "The slab's 3 methods with dispersion agree on the sign, and span 0.39 eV, or 19% of r²SCAN+rVV10's value. RPBE, without dispersion, has the same sign as r²SCAN+rVV10.", "zero_point_term_to_add_eV": {"r²SCAN+rVV10": -0.1}}], "rate_constants": {"about": "log₁₀ of rates in s⁻¹ over one saddle at one site, by harmonic transition-state theory. Each takes its method's energies, and r²SCAN+rVV10's quantum vibrations of the atoms that the zero-point terms cover, with those under 50 cm⁻¹ raised to that. The spread is that of the methods with dispersion. It isn't the whole error, since tunnelling, other paths, anharmonic motion and the other atoms' entropy are left out. None is given where a barrier is too low for the theory, or from a molecule that the method binds by under 3kT. They haven't been checked against measurements, and aren't rates of growth or etching.", "tables": [{"of": "From the gas over the saddle. It's for a free site and an ideal gas at 1 Torr, and holds while adsorbed molecules mostly desorb again. None is given where they would mostly fill the site. The products lie above this saddle, so the whole step can be far slower.", "rates": [{"celsius": 250, "log10_per_second": {"r²SCAN+rVV10": 0.8, "HSE06-D3(BJ)": -1.3, "rev-vdW-DF2": -0.3, "RPBE": -3.1, "ωB97M-V on a cluster": -1.4}, "spread_in_decades": 2.2}, {"celsius": 600, "log10_per_second": {"r²SCAN+rVV10": 1.4, "HSE06-D3(BJ)": 0.2, "rev-vdW-DF2": 0.8, "RPBE": -0.9, "ωB97M-V on a cluster": 0.2}, "spread_in_decades": 1.2}]}, {"of": "From the adsorbed complex over the saddle. The molecule can desorb instead, so this doesn't rank gases by how readily they react. The products lie above this saddle, so the whole step can be far slower.", "rates": [{"celsius": 25, "log10_per_second": {"r²SCAN+rVV10": -4.9, "HSE06-D3(BJ)": -7.9, "rev-vdW-DF2": -6.2, "RPBE": -6.2, "ωB97M-V on a cluster": -8.0}, "spread_in_decades": 3.1}, {"celsius": 250, "log10_per_second": {"r²SCAN+rVV10": 2.6, "HSE06-D3(BJ)": 0.9, "rev-vdW-DF2": 1.9, "RPBE": 1.9, "ωB97M-V on a cluster": 0.9}, "spread_in_decades": 1.7}, {"celsius": 600, "log10_per_second": {"r²SCAN+rVV10": 6.6, "HSE06-D3(BJ)": 5.6, "rev-vdW-DF2": 6.2, "RPBE": 6.2, "ωB97M-V on a cluster": 5.6}, "spread_in_decades": 1.0}]}, {"of": "Backwards from the path's end over the saddle. The molecule can desorb instead, so this doesn't rank gases by how readily they react.", "rates": [{"celsius": 25, "log10_per_second": {"r²SCAN+rVV10": -15.9, "HSE06-D3(BJ)": -15.2, "rev-vdW-DF2": -14.0, "RPBE": -12.1, "ωB97M-V on a cluster": -17.3}, "spread_in_decades": 3.3}, {"celsius": 250, "log10_per_second": {"r²SCAN+rVV10": -3.3, "HSE06-D3(BJ)": -2.9, "rev-vdW-DF2": -2.2, "RPBE": -1.1, "ωB97M-V on a cluster": -4.0}, "spread_in_decades": 1.8}, {"celsius": 600, "log10_per_second": {"r²SCAN+rVV10": 3.5, "HSE06-D3(BJ)": 3.7, "rev-vdW-DF2": 4.1, "RPBE": 4.7, "ωB97M-V on a cluster": 3.0}, "spread_in_decades": 1.1}]}]}, "notes": ["A separate search over sites and conformers found no product of this equation alone that lies more than 0.05 eV below this path's."], "states": {"about": "All of these are r²SCAN+rVV10's, unless a key names another method. An atom's number is its place in the cell, and a bonded neighbour is any atom within about 1.3 times the sum of the covalent radii, which at a saddle can be a mere contact. Energies count from the surface before the step, with any arriving gas far away. An imaginary wavenumber is from DFT's curvature along a direction that the optimiser's model gave, so its size is roughly a lower limit. Stiff vibrations are the harmonic ones above 1300 cm⁻¹, of the atoms around the reacting bonds alone. A slab's gap and edges are those of the whole thin slab at its k-points, surface states and underside included, so they aren't the material's own. Where a molecule has no bound empty level, its LUMO is a state of its box. The dipole is the whole cell's, and is positive where its positive end is on top. Bader's charges are from VASP's smooth valence density, in basins that critic2 found, and in tests lay up to 0.23 e from those of our DFT code (about 6% of Si's, and 10% of H's). ", "in_order": [{"state": "the surface before the step", "is": "a minimum", "lengths_Å": {"Zr85–N94": 2.11, "Zr85–N99": 2.45, "Zr85–N148": 2.39}, "stiff_vibrations_per_cm": [1547, 1578, 3227, 3330, 3439, 3507], "bonded_neighbours_Å": {"Zr85": "F158 1.95, F157 1.95, F160 1.98, N94 2.11, N148 2.39, N99 2.45", "N94": "Si91 1.70, Si88 1.71, Zr85 2.11", "N99": "H159 1.03, H132 1.03, Si72 1.78, Zr85 2.45", "N148": "H154 1.02, H151 1.02, Si91 1.78, Zr85 2.39"}, "bader_charges_e": {"Zr85": 2.69, "N94": -2.15, "N99": -1.67, "N148": -1.67}, "gap_eV": {"r²SCAN+rVV10": 3.89, "HSE06-D3(BJ)": 4.68}, "band_edges_from_the_vacuum_eV": {"r²SCAN+rVV10": {"highest_filled": -5.08, "lowest_empty": -1.2}, "HSE06-D3(BJ)": {"highest_filled": -5.69, "lowest_empty": -1.01}}, "dipole_e_Å": 0.06, "angles_deg": {"Zr85–N99–Si72": 158}}, {"state": "the arriving gas", "is": "a molecule of HF", "lengths_Å": {"F162–H163": 0.92}, "stiff_vibrations_per_cm": [4055], "bonded_neighbours_Å": {"F162": "H163 0.92", "H163": "F162 0.92"}, "bader_charges_e": {"F162": -0.77, "H163": 0.77}, "homo_lumo_gap_eV": {"r²SCAN+rVV10": 9.72, "HSE06-D3(BJ)": 10.73}}, {"state": "the adsorbed complex", "is": "a minimum off the path, the lowest that was found with the gas whole, which may lie at another site", "energy_eV": -0.88, "lengths_Å": {"F162–H163": 1.04, "H163–N149": 1.45, "H163–Si92": 2.5}, "stiff_vibrations_per_cm": [1549, 1578, 2023, 2999, 3303, 3449, 3520], "bonded_neighbours_Å": {"Si92": "N95 1.70, N105 1.70, N77 1.72, N149 1.76", "N149": "H152 1.02, H155 1.02, Si92 1.76", "F162": "H163 1.04", "H163": "F162 1.04"}, "bader_charges_e": {"Si92": 3.1, "N149": -1.64, "F162": -0.81, "H163": 0.69, "sum over the atoms from the gas": -0.12}, "gap_eV": {"r²SCAN+rVV10": 3.85, "HSE06-D3(BJ)": 4.8}, "dipole_e_Å": -0.25}, {"state": "the path's start", "is": "a minimum", "energy_eV": -0.6, "lengths_Å": {"Zr85–F162": 3.75, "N94–H163": 3.37, "F162–H163": 0.97, "Zr85–N94": 2.1, "Zr85–N99": 2.42, "Zr85–N148": 2.38}}, {"state": "the saddle", "is": "a saddle", "energy_eV": 0.16, "lengths_Å": {"Zr85–F162": 2.69, "N94–H163": 1.4, "F162–H163": 1.09, "Zr85–N94": 2.21, "Zr85–N99": 2.68, "Zr85–N148": 2.36}, "angles_deg": {"H163–F162–Zr85": 59, "N94–Zr85–F162": 59, "N99–Zr85–F162": 127, "N148–Zr85–F162": 63, "F162–H163–N94": 164, "Zr85–N94–H163": 77}, "imaginary_wavenumber_per_cm": 220, "stiff_vibrations_per_cm": [1334, 1539, 1561, 1583, 3294, 3409, 3477, 3570], "bonded_neighbours_Å": {"Zr85": "F158 1.91, F160 1.95, F157 1.96, F162 2.69, N94 2.21, N148 2.36, N99 2.68", "N94": "Si91 1.74, Si88 1.74, Zr85 2.21", "N99": "H159 1.02, H132 1.03, Si72 1.77, Zr85 2.68", "N148": "H154 1.01, H151 1.02, Si91 1.79, Zr85 2.36", "F162": "H163 1.09, Zr85 2.69", "H163": "F162 1.09"}, "bader_charges_e": {"Zr85": 2.7, "N94": -2.1, "N99": -1.68, "N148": -1.64, "F162": -0.78, "H163": 0.61}, "gap_eV": {"r²SCAN+rVV10": 3.91, "HSE06-D3(BJ)": 4.89}, "dipole_e_Å": -0.28}, {"state": "the path's end", "is": "a minimum", "energy_eV": -1.67, "lengths_Å": {"Zr85–F162": 2.0, "N94–H163": 1.02, "F162–H163": 2.03, "Zr85–N94": 3.61, "Zr85–N99": 2.34, "Zr85–N148": 2.59}, "stiff_vibrations_per_cm": [1542, 1600, 3273, 3375, 3413, 3429, 3511], "bonded_neighbours_Å": {"Zr85": "F158 1.94, F162 2.00, F160 2.02, F157 2.02, N99 2.34, N140 2.44, N148 2.59", "N94": "H163 1.02, Si91 1.73, Si88 1.74", "N99": "H132 1.02, H159 1.03, Si72 1.75, Zr85 2.34", "N148": "H154 1.02, H151 1.02, Si91 1.75, Zr85 2.59", "F162": "Zr85 2.00", "H163": "N94 1.02"}, "bader_charges_e": {"Zr85": 2.75, "N94": -1.99, "N99": -1.7, "N148": -1.67, "F162": -0.75, "H163": 0.46}, "gap_eV": {"r²SCAN+rVV10": 4.35, "HSE06-D3(BJ)": 4.99}, "dipole_e_Å": -0.41, "other_bonds_since_the_reactants": "Zr85–N140 formed"}, {"state": "the surface after the step", "is": "a minimum", "lengths_Å": {"N94–H163": 1.01}, "stiff_vibrations_per_cm": [1523, 1556, 3427, 3506, 3568, 3587, 3610], "bonded_neighbours_Å": {"N94": "H163 1.01, Si91 1.71, Si88 1.72", "N99": "H132 1.01, H159 1.01, Si72 1.70", "N148": "H154 1.01, H151 1.01, Si91 1.72", "H163": "N94 1.01"}, "bader_charges_e": {"N94": -1.98, "N99": -1.71, "N148": -1.68, "H163": 0.43}, "gap_eV": {"r²SCAN+rVV10": 3.73, "HSE06-D3(BJ)": 4.17}, "band_edges_from_the_vacuum_eV": {"r²SCAN+rVV10": {"highest_filled": -4.28, "lowest_empty": -0.55}, "HSE06-D3(BJ)": {"highest_filled": -4.89, "lowest_empty": -0.73}}, "dipole_e_Å": 0.73}, {"state": "the leaving gas", "is": "a molecule of ZrF₄", "lengths_Å": {"Zr85–F162": 1.9}, "bonded_neighbours_Å": {"Zr85": "F160 1.90, F162 1.90, F158 1.90, F157 1.90", "F162": "Zr85 1.90"}, "bader_charges_e": {"Zr85": 2.74, "F162": -0.68}, "homo_lumo_gap_eV": {"r²SCAN+rVV10": 8.59, "HSE06-D3(BJ)": 10.1}}]}, "structures": {"about": "Positions in Å of the reacting groups and the atoms that hold them, with the vacuum along +z. The minima and saddles are r²SCAN+rVV10's. The slab is periodic in its plane, so two bonded atoms may be printed a cell apart.", "the path's start": "Si72 -1.16 2.41 11.56; Zr85 1.23 2.94 14.88; Si88 3.93 4.02 13.07; Si91 1.18 5.21 12.99; N94 2.24 3.92 13.33; N99 -0.21 2.24 13.06; H132 -0.98 2.03 13.72; N140 -2.32 0.97 14.50; N148 0.19 5.04 14.45; H151 0.52 5.68 15.17; H154 -0.80 5.24 14.33; F157 2.28 1.29 14.80; F158 2.05 3.89 16.44; H159 0.31 1.37 12.90; F160 -0.35 2.36 15.90; F162 2.41 6.28 16.14; H163 2.31 5.35 16.39", "the saddle": "Si72 -1.15 2.42 11.57; Zr85 1.27 3.04 15.19; Si88 4.03 4.01 13.11; Si91 1.15 5.21 13.01; N94 2.37 4.11 13.60; N99 -0.18 2.36 13.04; H132 -0.92 2.22 13.74; N140 -2.31 1.01 14.50; N148 0.11 4.95 14.44; H151 0.18 5.72 15.11; H154 -0.88 4.83 14.25; F157 1.92 1.28 14.62; F158 2.29 2.97 16.79; H159 0.36 1.49 12.99; F160 -0.45 2.57 15.96; F162 2.40 5.44 15.67; H163 2.53 4.94 14.71", "the path's end": "Si72 -1.20 2.42 11.52; Zr85 -0.55 2.65 15.21; Si88 3.97 4.05 13.06; Si91 1.16 5.20 13.04; N94 2.25 3.89 13.31; N99 -0.16 2.29 12.93; H132 0.17 1.32 12.97; N140 -2.17 0.96 14.53; N148 0.13 5.03 14.45; H151 0.68 5.16 15.29; H154 -0.65 5.68 14.45; F157 0.44 0.88 15.09; F158 -1.36 2.18 16.91; H159 0.71 2.81 12.78; F160 -2.23 3.68 14.81; F162 1.18 3.25 16.01; H163 2.09 3.44 14.21"}, "run_times": ["search for the lowest product with the learned potential PET-MAD and D3(BJ), 4 runs (159 to 163 atoms): 524 to 976 s each on 16 vCPUs (AMD EPYC).", "relaxations with the learned potential PET-MAD and D3(BJ) (161 atoms): 631 s on 8 vCPUs (AMD EPYC).", "search for the step's paths with the learned potential PET-MAD and D3(BJ) (163 atoms): 7,287 s on 16 vCPUs (AMD EPYC).", "starts for a second search with the learned potential PET-MAD and D3(BJ) (163 atoms): 935 s on 8 vCPUs (AMD EPYC).", "searches for saddles and their ends with a learned potential, and not DFT (163 atoms): 135 s on one shared H100.", "first guesses at the step's saddles with the learned potential PET-MAD and D3(BJ) (163 atoms): 911 s on 16 vCPUs (AMD EPYC).", "relaxations with a learned potential, and not DFT (158 atoms): 37 s on one shared H100.", "checks of the proposed structures with the learned potential PET-MAD and D3(BJ) (163 atoms): 200 s on 8 vCPUs (AMD EPYC).", "search for adsorbed complexes with the learned potential PET-MAD and D3(BJ), 2 runs (163 atoms): 888 to 1,043 s each on 16 vCPUs (Intel Xeon).", "single points of a molecule or a capped cluster in HSE06-D3(BJ), ωB97M-V, r²SCAN+rVV10, in a triple-zeta basis, in PySCF, 5 runs (30 to 35 atoms): 183 to 550 s each on 16 vCPUs (AMD EPYC, Intel Xeon).", "single points of a molecule or a capped cluster in HSE06-D3(BJ), ωB97M-V, r²SCAN+rVV10, in a triple-zeta basis, in PySCF, 2 runs (2 to 5 atoms): 10 to 41 s each on 8 vCPUs (AMD EPYC, Intel Xeon)."]}